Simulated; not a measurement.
{"formula": "CaIn2", "space_group": "Imma", "property": "Bader charges", "method": {"name": "r²SCAN, with Bader's analysis of the density", "program": "our DFT code", "known_error": "In our tests on over 100 crystals, our DFT code's and VASP's mean charges of an element differed by 0.01 e in the median, and by about 0.3 e at most, in perchlorates, where our DFT code's match a calculation with all the electrons."}, "notes": ["A Bader charge is not an oxidation state: in a salt it's usually smaller, and in an alloy it also counts how the atoms share the space.", "Our own script averages the atoms' charges, and gives any maximum of the density on a bond between two like atoms of a non-metal or metalloid to those atoms.", "Electrons between the atoms, as in an electride, count as an atom's unless the density has a maximum there."], "caution": "The crystal's structure or ground state is in some doubt; see the notes after the results.", "structure": {"cell": {"a": 4.971, "b": 7.729, "c": 8.531}, "sites": [["Ca", "4e", 0, 0.25, 0.0382], ["In", "8h", 0, 0.0516, 0.6624]], "relaxed_in": "r²SCAN", "starting_structure": "a calculated one from the Alexandria database"}, "values": {"mean_charges_e": {"Ca": 1.35, "In": -0.68}, "mean_basin_volumes_Å3": {"Ca": 16.2, "In": 32.9}}, "ground_state": {"method": "r²SCAN", "program": "our DFT code", "energy_above_hull_meV_per_atom": 61, "magnetic_order": "none"}, "notes_on_the_results": {"notes": ["The remaining notes are on the crystal's structure and ground state.", "The crystal lies 61 meV per atom above another structure of this formula, one from the Materials Project in space group P6_3/mmc."]}, "run_times": {"this_property": ["Our DFT code, r²SCAN single point with Bader charges (6 atoms, 576 k-points): 37 s on 4 vCPUs (Intel Xeon)."]}}